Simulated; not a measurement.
{"subject": "InP with Zr on 3.12% of the In sites (6.1×10²⁰ cm⁻³)", "series": ["Dopants on 3.12% of the In sites of InP (6.1×10²⁰ cm⁻³)", "Zr on In in InP"], "host": {"name": "InP", "space_group": "F-43m", "conventional_vectors_ang": {"a": [5.886, 0.0, 0.0], "b": [0.0, 5.886, 0.0], "c": [0.0, 0.0, 5.886]}, "about": "Its lattice was relaxed beforehand in our DFT code, with r²SCAN+rVV10.", "conduction_edge_at": "Γ", "valence_edge_at": "Γ"}, "cell": {"about": "One neutral dopant in a periodic cell with the undoped lattice, so the dopants form an ordered array, all of them substitutional, with no pairs, clusters or compensating defects. It doesn't show whether so much can be dissolved, or how much of it would be active in a real sample. In particular, one neutral dopant can't form a negative DX centre by taking another's electron.", "formula": "In31P32Zr", "nearest_dopants_apart_ang": 11.8, "vectors_ang": [[11.771, 0.0, 0.0], [0.0, 11.771, 0.0], [0.0, 0.0, 11.771]]}, "structure": {"method": "r²SCAN in VASP 6.6.1 (our patched build), on a k-mesh of 3×3×3, through Γ, with our own optimiser. PBEsol first relaxed 6 starts with no symmetry in a cell of 64 atoms: the dopant on its site, with its neighbours moved out or in, with a bond broken in either of two ways, and shaken. r²SCAN then relaxed the lowest few there, each with the symmetry that it nearly had, and the best once more with no symmetry and a bond stretched. A form with less symmetry is taken only if it's lower by about 0.03 eV. In r²SCAN, a dopant whose valence differs from the replaced atom's began with a moment, and unless one is given lost it, or was lower without it. A hybrid's own relaxation, which wasn't run, might trap a carrier that this leaves free.", "site": "In site, beside 4 P", "point_group": "-42m", "keeps_the_site's_symmetry": false, "dopant's_move_ang": 0.0, "bonds_ang": ["P 2.549", "P 2.549", "P 2.549", "P 2.549"], "moment_bohr_magnetons": 0.93, "the_replaced_atom's_bonds_ang": ["P 2.549", "P 2.549", "P 2.549", "P 2.549"], "atoms_near_the_dopant_ang": ["Zr 0.000 0.000 0.000", "P 1.477 1.460 1.477", "P 1.477 -1.460 -1.477", "P -1.477 1.460 -1.477", "P -1.477 -1.460 1.477", "In -0.001 2.945 2.950", "In 0.001 2.945 -2.950", "In 0.001 -2.945 2.950", "In -0.001 -2.945 -2.950", "In 2.950 2.945 -0.001", "In 2.950 -2.945 0.001", "In -2.950 2.945 0.001", "In -2.950 -2.945 -0.001", "In 2.960 0.005 2.960", "In 2.960 -0.005 -2.960", "In -2.960 -0.005 2.960", "In -2.960 0.005 -2.960"], "other_forms": [{"energy_over_it_eV": 0.04, "site": "In site, beside 4 P", "point_group": "-43m", "keeps_the_site's_symmetry": true, "dopant's_move_ang": 0.0, "bonds_ang": ["P 2.543", "P 2.543", "P 2.543", "P 2.543"], "moment_bohr_magnetons": 0.93}], "notes": ["Another site or form lies close, and the other methods might prefer it."]}, "lattice_strain": {"method": "r²SCAN in VASP 6.6.1 (our patched build): the doped cell's stress, less the undoped cell's and corrected for the plane waves' cutoff and the forces left on its atoms, over the host's stiffness. This is the strain that would free the cell, to first order, averaged over the dopant's orientations. It includes the free carriers' own effect. The bands below are at the undoped lattice, and the gap's further change is the undoped host's under this strain, in r²SCAN.", "known_error": "Against measured lattices, for 17 dopants in Si, Ge, diamond, GaAs, GaSb and two oxides, the median error in the strain over the dopants' density was 0.25 Å³, or 9%, with every sign right, which passed our check. In those oxides, Nb's in SrTiO₃ was 1% too large, and Sn's in In₂O₃ 37% too small. It has no layered host. ", "mean_linear_strain_percent": 0.072, "linear_strain_over_the_dopants'_density_ang3": 1.17, "gap's_further_change_eV": -0.013}, "bands": {"method": "Each method is a self-consistent run in VASP 6.6.1 (our patched build) on the structure above, with a Gaussian smearing of 0.08 eV and no spin–orbit coupling. Our own script unfolds its orbitals by projecting them on the host's Bloch states. A doped cell's band edge is where most of the weight of the host's edge state has gone, so the dopant's own states may lie in the gap beyond it. Where the dopant splits degenerate states, an edge or valley is the mean of those that fold onto one k-point of the cell. Changes are from the same cell with no dopant, and an edge's own shift is against the mean potential at the cores of the host's atoms beyond the dopant's neighbours. A share on an atom is that of the weight within all the atoms' spheres. Carriers count as free where over half of their orbital (or 35%, if that gives a whole number of them) lies on the host's few states nearest the edge, or nearly all on its nearest dozen, and the edge itself holds some. Two filled orbitals that share one such state evenly count as one. The plane waves reach 330 eV, with the PAW files In_d_GW, P_GW and Zr_sv. The undoped host's Fermi surface for that many carriers comes from fine k-meshes of its primitive cell, in the same method, at 0 K, and gives the rigid bands' values. The unfolded band's shift and slope at 4 pairs of k-points then give the values with the dopant, and those with the same carriers in a uniform background in its place. Those points lie away from the array's Bragg planes, on HSE06's surface for the nearest of 0.5, 1, 2 or 3 carriers in the cell. An ordered array also slows an orbital just by mixing in the host's states that it folds nearby, as a random alloy wouldn't. So the slope is divided by that which the same mixture of up to 14 of the nearest would have in the rigid bands. The Fermi level and the edges keep the array's repulsion between those states, except among nearly level ones, whose mean is taken. The optical mass is ne²/ε₀ωp², with ωp unscreened, so a measured plasma edge lies lower by about √ε∞. It has no enhancement by phonons. None of these functionals has the carriers' dynamical screening, which narrows a real doped crystal's gap, and only the hybrid has part of their exchange. The absorption edge is the lowest vertical transition that the carriers don't block, whether or not it's allowed, with no excitons or band tails. The band that holds no carriers is taken to shift as its edge does. Levels are from the doped cell's valence edge, and their ranges are over the k-points that were run. The dopant's own are the states with over a quarter of their weight on it, within the energies that were looked at.", "known_error": "The masses missed our check against measured plasma energies: for 10 pairs of host and dopant, HSE06's median error was 32%, and the meta-GGAs' 19 to 34%. In HSE06, Mo in In₂O₃ got no mass, and counts as a miss. P in Ge was within 1%, Sn in In₂O₃ about 10% too light, C in GaAs 45% too heavy, and Nb in SrTiO₃ 65% too light. Two labs' masses for Al in ZnO themselves differ by a factor of 1.8. The rise of the absorption edge, or of the Fermi level over the valence edge, missed our check: for 10 donors in oxides and GaN, HSE06's was always above the measured one, by a median of 0.24 eV, or 82%, and the meta-GGAs' by 0.23 to 0.29 eV. It had the right order in 39 of the 41 pairs of one lab's samples that differ by over 0.05 eV. The gap's narrowing by carriers missed our check: for Si in β-Ga₂O₃ and Zn in GaAs, HSE06 gave only about 12% of that inferred from measurements, and the meta-GGAs about 5%. Which of a dopant's carriers are bound, and its own levels, weren't checked against measurements, and one dopant in a cell can't be a mixture of charge states. Mo on 6.25% of In₂O₃'s In sites has no free electrons here in HSE06, though measured Mo-doped films have 2 to 5×10²⁰ cm⁻³. In our tests on F in ZnO and Al in Si, a cutoff of 620 eV with finer grids moved the meta-GGAs' change of gap, Fermi level and mass by at most 1%. For Al in 54 atoms of Si, a finer k-mesh moved HSE06's by 3%, 1% and under 1%. The array's shape matters. For 147 dopants in two shapes of cell, scaled to one concentration, r²SCAN's change of gap differed by a median of 0.012 eV (28% of it), and for one in ten by over 0.04 eV, or more than its own size. Between two shapes of cell, for 120 donors and acceptors in r²SCAN, the dopant's effect on the Fermi level differed by a median of 0.006 eV (2% of its depth), and for one in ten by over 0.04 eV (9%). Its effect on the mass differed by under 4% of the mass for nine in ten. ", "r²SCAN, a meta-GGA": {"k_mesh": "6×6×6, shifted off Γ", "spin": "It was started with a moment, and the array's moments are all parallel. An edge's level is the two spins' mean.", "outcome": "States that aren't host-like lie at the Fermi level and pin it, so each dopant gives about 0.02 free electrons to the host's conduction band, or 1.2×10¹⁹ cm⁻³. That is our estimate of what the band holds once it has one Fermi level with those states, whose own levels are held fixed. The run's coarse k-mesh counts 0.05. It's more sensitive still to the dopant's bonds, which are r²SCAN's in every method. ", "moment_bohr_magnetons": {"cell": 0.95, "in_the_dopant's_sphere": 0.49, "in_its_neighbours'": -0.03}, "gap_change_eV": 0.15, "conduction_edge": {"shift_eV": 0.055, "weight_kept_percent": 96, "on_the_dopant_percent": 0.3, "minority_spin_over_majority_eV": 0.007}, "valence_edge": {"shift_eV": -0.095, "weight_kept_percent": 93, "on_the_dopant_percent": 1.9, "minority_spin_over_majority_eV": 0.008}, "free_electrons": {"with_the_dopant": {"fermi_level_above_the_conduction_edge_eV": 0.196, "fermi_level_above_the_valence_edge_eV": 1.423, "absorption_edge's_rise_eV": 0.351}, "undoped_with_rigid_bands": {"fermi_level_above_the_conduction_edge_eV": 0.208, "absorption_edge's_rise_eV": 0.216, "optical_mass_in_electron_masses": 0.11, "unscreened_plasma_energy_eV": 0.391, "states_at_the_fermi_level_per_eV_cm3": 1.1e+20}, "rigid_bands'_change_with_spin_orbit_coupling": {"fermi_level's_depth_eV": -0.002, "optical_mass_percent": 2}}, "conduction_band_at_the_level_that_one_electron_for_each_dopant_would_reach": {"slope_over_the_undoped_band's": 0.79, "at_each_pair_of_k_points": [0.75, 0.86, 0.75], "with_only_the_seven_nearest_put_down_to_the_array": 0.78, "with_the_array's_own_slowing": 0.72, "weight_kept_percent": 84, "on_the_dopant_percent": 8.4, "mostly_in_its_shell": "d", "on_the_replaced_atom_when_undoped_percent": 1.9}, "dopant's_own_levels": [{"shell": "d", "lies": "in the conduction band", "spin": "majority", "mean_eV": 1.35, "range_eV": [1.28, 1.41], "filled_percent": 95, "on_the_dopant_percent": 63}, {"shell": "d", "lies": "in the conduction band", "spin": "majority", "mean_eV": 1.88, "range_eV": [1.61, 2.53], "filled_percent": 0, "on_the_dopant_percent": 50}, {"shell": "d", "lies": "in the conduction band", "spin": "minority", "mean_eV": 2.12, "range_eV": [1.83, 2.59], "filled_percent": 0, "on_the_dopant_percent": 43}], "energies_looked_at_eV": [-1.2, 3.0], "notes": ["At some of the sampled k-points the unfolded band isn't well defined, and the values rest on the others.", "The sampled k-points lie too far beyond this Fermi surface to give a mass with the dopant."]}, "TASK, a meta-GGA made for band gaps": {"k_mesh": "6×6×6, shifted off Γ", "spin": "It was started with a moment, and the array's moments are all parallel. An edge's level is the two spins' mean.", "outcome": "It gives no free carriers.", "moment_bohr_magnetons": {"cell": 1.0, "in_the_dopant's_sphere": 0.58, "in_its_neighbours'": -0.09}, "gap_change_eV": 0.143, "conduction_edge": {"shift_eV": 0.05, "weight_kept_percent": 94, "on_the_dopant_percent": 0.2, "minority_spin_over_majority_eV": 0.012}, "valence_edge": {"shift_eV": -0.093, "weight_kept_percent": 93, "on_the_dopant_percent": 1.7, "minority_spin_over_majority_eV": 0.012}, "gap_between_the_cell's_filled_and_empty_bands_at_the_k_points_run_eV": 0.385, "impurity_bands_in_the_gap": [{"spin": "majority", "mean_eV": 1.52, "range_eV": [1.46, 1.57], "filled_percent": 100, "on_the_dopant_percent": 66, "on_its_neighbours_percent": 6, "can_hold_electrons": 1}], "dopant's_own_levels": [{"shell": "d", "lies": "in the gap", "spin": "majority", "mean_eV": 1.52, "range_eV": [1.46, 1.57], "filled_percent": 100, "on_the_dopant_percent": 66}, {"shell": "d", "lies": "in the conduction band", "spin": "majority", "mean_eV": 2.04, "range_eV": [1.97, 2.13], "filled_percent": 0, "on_the_dopant_percent": 63}, {"shell": "d", "lies": "in the conduction band", "spin": "minority", "mean_eV": 2.64, "range_eV": [2.38, 3.22], "filled_percent": 0, "on_the_dopant_percent": 45}, {"shell": "d", "lies": "in the conduction band", "spin": "majority", "mean_eV": 2.79, "range_eV": [2.48, 3.08], "filled_percent": 0, "on_the_dopant_percent": 32}], "energies_looked_at_eV": [-1.1, 3.6], "notes": ["The cell's own gap is narrower than that between these edges, since other states lie between them."]}, "LAK, a meta-GGA made for gaps and bonding": {"k_mesh": "6×6×6, shifted off Γ", "spin": "It was started with a moment, and the array's moments are all parallel. An edge's level is the two spins' mean.", "outcome": "It gives no free carriers.", "moment_bohr_magnetons": {"cell": 1.0, "in_the_dopant's_sphere": 0.55, "in_its_neighbours'": -0.05}, "gap_change_eV": 0.139, "conduction_edge": {"shift_eV": 0.052, "weight_kept_percent": 96, "on_the_dopant_percent": 0.2, "minority_spin_over_majority_eV": 0.006}, "valence_edge": {"shift_eV": -0.087, "weight_kept_percent": 94, "on_the_dopant_percent": 1.7, "minority_spin_over_majority_eV": 0.006}, "gap_between_the_cell's_filled_and_empty_bands_at_the_k_points_run_eV": 0.261, "impurity_bands_in_the_gap": [{"spin": "majority", "mean_eV": 1.43, "range_eV": [1.37, 1.47], "filled_percent": 100, "on_the_dopant_percent": 66, "on_its_neighbours_percent": 6, "can_hold_electrons": 1}], "dopant's_own_levels": [{"shell": "d", "lies": "in the gap", "spin": "majority", "mean_eV": 1.43, "range_eV": [1.37, 1.47], "filled_percent": 100, "on_the_dopant_percent": 66}, {"shell": "d", "lies": "in the conduction band", "spin": "majority", "mean_eV": 2.27, "range_eV": [1.93, 2.8], "filled_percent": 0, "on_the_dopant_percent": 49}, {"shell": "d", "lies": "in the conduction band", "spin": "minority", "mean_eV": 2.49, "range_eV": [2.16, 2.91], "filled_percent": 0, "on_the_dopant_percent": 44}], "energies_looked_at_eV": [-1.1, 3.4], "notes": ["The cell's own gap is narrower than that between these edges, since other states lie between them."]}, "no_result": {"HSE06": "It wasn't run in this cell."}, "agreement": "The methods disagree on the number of free carriers. At the undoped lattice the gap widens in r²SCAN, TASK and LAK."}, "run_times": ["PBEsol relaxation of a doped cell in VASP, 6 runs (64 atoms): 251 to 473 s each on 16 vCPUs (AMD EPYC, Intel Xeon).", "r²SCAN relaxation of a doped cell in VASP, 5 runs (64 atoms): 595 to 4,576 s each on 32 vCPUs (AMD EPYC, Intel Xeon).", "r²SCAN stress of the doped cell in VASP (64 atoms): 3,711 s on 32 vCPUs (AMD EPYC).", "r²SCAN stress of the undoped cell in VASP (64 atoms): 1,333 s on 32 vCPUs (AMD EPYC).", "r²SCAN bands of the doped cell in VASP (64 atoms): 3,042 s on 32 vCPUs (AMD EPYC).", "r²SCAN bands of the undoped cell in VASP (64 atoms): 1,110 s on 32 vCPUs (AMD EPYC).", "TASK bands of the doped cell in VASP (64 atoms): 2,801 s on 32 vCPUs (AMD EPYC).", "TASK bands of the undoped cell in VASP (64 atoms): 1,050 s on 32 vCPUs (AMD EPYC).", "LAK bands of the doped cell in VASP (64 atoms): 2,709 s on 32 vCPUs (AMD EPYC).", "LAK bands of the undoped cell in VASP (64 atoms): 1,338 s on 32 vCPUs (AMD EPYC)."]}